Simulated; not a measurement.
{"formula": "UO2(O2)·4H2O", "space_group": "C2/c", "property": "lattice thermal conductivity", "of": {"temperature_K": 600}, "method": {"name": "the phonons' Boltzmann equation with three-phonon, four-phonon and isotope scattering, and wave-like tunnelling between branches, on forces from r²SCAN+rVV10", "program": "The DFT code, phono3py 4.13 and FourPhonon 1.3, with our own scripts for the force constants", "known_error": "In our tests near 300 K, some in PBEsol, crystals that were too anharmonic for this method or had imaginary modes came out at 0.3 to 4 times the measured value."}, "notes": ["Wavevectors q are in the reciprocal axes of the conventional cell.", "The vibrations are calculated without spin–orbit coupling, which can shift them with such heavy atoms.", "The remaining notes are on the crystal's structure and ground state.", "Where empty 5f levels set the gap, that in r²SCAN+rVV10 can be far narrower than a hybrid functional's, and we haven't tested it against measurement.", "With spin–orbit coupling a gap in r²SCAN+rVV10 is usually too narrow, so it needn't be nearer the real one than the gap without."], "caution": "Some of these results are doubtful; see the notes after them.", "structure": {"cell": {"a": 13.683, "b": 6.575, "c": 8.521, "beta": 123.86}, "sites": [["U", "4a", 0, 0, 0], ["O", "8f", 0.0167, 0.2564, 0.086], ["O", "8f", 0.0634, 0.1187, 0.8063], ["O", "8f", 0.1589, 0.4884, 0.955], ["O", "8f", 0.2084, 0.0621, 0.674], ["H", "8f", 0.0971, 0.4161, 0.4305], ["H", "8f", 0.1187, 0.3597, 0.8945], ["H", "8f", 0.2594, -0.0452, 0.1261], ["H", "8f", 0.2408, 0.4566, 0.1871]], "relaxed_in": "r²SCAN+rVV10", "starting_structure": "a measured one from the Crystallography Open Database"}, "values": {"conductivity_W_per_m_K": null}, "ground_state": {"method": "r²SCAN+rVV10", "program": "dft", "energy_above_hull_meV_per_atom": 18, "magnetic_order": "none"}, "notes_on_the_results": {"notes": ["The conductivity isn't settled, since the calculation gives its phonons a mean width of 44.4% of their frequencies, counting none as over 100%, which is too wide for the method, whose limit is 8%. That width may be the method's error, since the crystal has stiff bonds, with phonons up to 3554 cm⁻¹, and where such bonds swing, as in a molecular ion, this method can overstate four-phonon scattering. Without four-phonon scattering, whose calculated rates are unsure once they are so high, the mean width would be 7.2%. The fitted force constants give no imaginary phonon.", "Much of the heat would pass by tunnelling between modes, which this method overestimates in a crystal of weakly bound layers, chains or molecules. The solution itself came to 2.31 W/(m K), as a mean over directions. That and the figures below may be far off, and count as no values. In our tests, crystals that were too anharmonic mostly came out at 0.4 to 0.9 times their measured conductivities, but CuI at 4 times. The force constants were fitted to the forces in 70 randomly displaced supercells, with Born charges found by perturbation theory with r²SCAN.", "By direction, the solution came to 2.28 W/(m K) along a, 2.39 along b and 2.36 along c, and its principal values are 2.16, 2.38 and 2.39. The lowest lies 15° from the normal to b and c. The lowest isn't settled, since much of it is tunnelling between modes, which this method overestimates across weakly bound layers or chains. The middle principal value, 2.38, may be too high, since 83% of it is tunnelling between modes, which this method overestimates across weakly bound chains or molecules.", "The heat capacity is 3.12 MJ/(m³ K). In displacements as large as classical thermal motion's, the cubic forces are 30% of the harmonic ones. The strongest bonds set that figure, which says little of a loosely held atom. Over all the modes, most of which carry little heat, the phonons' widths are on average 44.4% of their frequencies, and would be 7.2% without four-phonon scattering. Four-phonon collisions make 55% of the scattering of those that carry the heat.", "Half of the heat is carried by phonons below 36 cm⁻¹, and nine tenths below 247, in a spectrum that reaches 3554 and whose widest gap runs from 1699 to 3138. Half is carried by free paths of over 3.3 nm, in modes that hold 0.52% of the heat capacity. Half is carried by phonons that are faster than 1.9 km/s, and half by those that live longer than 1.6 ps. These medians follow whichever modes still carry the heat, so more scattering can raise them.", "By frequency, in steps of 50 cm⁻¹ from zero, the shares of the heat are 72, 10, 4, 2, 2, 3 and 3%, with 4% above 350. By branch, counted from the lowest at each wavevector, the first 6 carry 21, 38, 16, 3, 3 and 0%, and the other 96 together 19%.", "These are the 8 modes with the largest shares of the heat on this mesh of 150 wavevectors, each with its number of equivalent wavevectors, its frequency, speed and lifetime, and their joint share: branch 2 at q = (1/3, 0, 0), ×2, 23 cm⁻¹, 2.3 km/s, 12 ps, 7.3%; branch 2 at q = (0, 0, 1/5), ×2, 20 cm⁻¹, 2.1 km/s, 12 ps, 7.0%; branch 2 at q = (1/3, 0, −1/5), ×2, 21 cm⁻¹, 2.3 km/s, 8.9 ps, 5.6%; branch 3 at q = (1/3, 0, −1/5), ×2, 41 cm⁻¹, 4.1 km/s, 1.6 ps, 3.2%; branch 3 at q = (1/3, 0, 0), ×2, 29 cm⁻¹, 2.8 km/s, 3.5 ps, 3.2%; branch 1 at q = (0, 1/5, 1/5), ×4, 23 cm⁻¹, 1.9 km/s, 3.4 ps, 2.7%; branch 2 at q = (0, 1/5, 1/5), ×4, 26 cm⁻¹, 2.0 km/s, 3.0 ps, 2.6%; branch 1 at q = (1/3, 1/5, 0), ×4, 20 cm⁻¹, 1.5 km/s, 4.6 ps, 2.4%. The modes nearest Γ also stand for the longer waves that the mesh misses, so their shares, and those of the lowest frequencies, depend on the mesh. The four-phonon rates are sampled at random, so the lifetime and share of a mode that is scattered mostly that way can be far off.", "It would be 23% higher without four-phonon scattering, the same with one isotope of each element, and the same by relaxation times. Tunnelling between modes gives 89% of it, or 2.1 W/(m K), which is left out of the shares of the heat above. Our own correction for the longest sound waves, which phono3py's mesh samples poorly, gives 2% of the conductivity. In grains of 100 nm, whose walls scatter every phonon, it is 2.29 W/(m K), or 99% as much. That includes 2.1 W/(m K) of tunnelling, which was calculated again with the walls' scattering added to the modes' widths. Of the heat in those grains, tunnelling aside, half is carried below 38 cm⁻¹ and nine tenths below 258, and the lowest three branches carry 73%. Tunnelling isn't calculated again for the mean values without four-phonon scattering and with one isotope of each element, but is held at 2.1 W/(m K).", "By the fitted force constants, the lowest optical mode at Γ is 61 cm⁻¹, with 75% of its kinetic energy on U and 24% on O; and the lowest mode of the waves that double the cell, at q = (1/2, 1/2, 0), is 28 cm⁻¹, with 66% of its kinetic energy on U and 32% on O. Under 40 cm⁻¹ the fit can be off by tens of cm⁻¹, and can hide a weak instability. A mode can be low because its atoms are heavy, so these shares needn't show which atom is held most loosely.", "At 600 K its phonons are strongly damped. Heat then also shifts their frequencies, which is left out, and can change the value by a third or more. The widths and the four-phonon share may be too high, and the conductivity too low, since the crystal has stiff bonds, with phonons up to 3554 cm⁻¹, and where such bonds swing, as in a molecular ion, this method can overstate four-phonon scattering. Hydrogen's zero-point motion is large, and its effect on the force constants is left out. In our test, r²SCAN gave LiH 1.5 times its measured conductivity, and NaH 3 times a pressed pellet's.", "A separate calculation of its harmonic spectrum, by frozen waves, found no imaginary mode at its own wavevectors."]}, "run_times": {"this_property": ["Drawing of randomly displaced supercells: 4 s on 4 vCPUs (AMD EPYC).", "r²SCAN+rVV10 single point, 74 runs: from 6 s (102 atoms, 4 k-points) to 32 s (170 atoms, 2×2×2 k-mesh) on 16 vCPUs, summing to 18 min.", "r²SCAN DFPT permittivity and Born charges with their ground state (34 atoms, 48 k-points, 4×4×4 k-mesh for the field's response in a reduced basis): 3.1 min on 16 vCPUs (AMD EPYC).", "phono3py and FourPhonon, phonon Boltzmann transport with three-phonon scattering and randomly sampled four-phonon processes, after a fit of force constants to given forces (34 atoms, 150 three-phonon q-points): 15 min on 16 vCPUs (AMD EPYC).", "Together these used 9.8 vCPU-hours."]}}